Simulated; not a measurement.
{"formula": "Pd2CuZn5", "space_group": "I4/mmm", "property": "plasma frequency and Fermi velocity", "method": {"name": "r²SCAN", "program": "The DFT code and BoltzTraP2 26.3.1", "known_error": "In our tests on 28 metals, its plasma frequencies missed the measured ones by 13% in the median and were mostly too high, most of all in the magnets Fe and FeSn, at 1.7 and 2.6 times the measured."}, "notes": ["BoltzTraP2 interpolated the bands from 1183 irreducible k-points. The sums over the Fermi surface are at 300 K, without spin–orbit coupling. The plasma frequency is Drude's, unscreened. All electrons are taken to have one mean free path λ, which isn't calculated. Correlations that make electrons heavier are left out."], "structure": {"cell": {"a": 4.322, "c": 11.651}, "sites": [["Pd", "4e", 0, 0, 0.2507], ["Cu", "2a", 0, 0, 0], ["Zn", "2b", 0, 0, 0.5], ["Zn", "8g", 0, 0.5, 0.1229]], "relaxed_in": "r²SCAN", "starting_structure": "a calculated one from the Alexandria database"}, "values": {"plasma_frequency_eV": 7.97, "rms_fermi_velocity_1e5_m_per_s": 10.8, "resistivity_times_mean_free_path_1e-16_ohm_m2": 8.61, "lowest_plasma_frequency_eV": 7.9, "highest_plasma_frequency_eV": 8.0, "resistivity_times_mean_free_path_along_best_axis_1e-16_ohm_m2": 8.34, "resistivity_times_mean_free_path_along_worst_axis_1e-16_ohm_m2": 9.19}, "ground_state": {"method": "r²SCAN", "program": "dft", "energy_above_hull_meV_per_atom": 53, "magnetic_order": "none"}, "notes_on_the_results": {"notes": ["The plasma frequency is 8.00 eV in the ab plane and 7.90 along c, with a root mean square of 7.97. On their own k-mesh, these sums have 0.28 states per eV and atom at the Fermi level.", "The resistivity times λ is 8.34 × 10⁻¹⁶ Ω m² in the ab plane and 9.19 along c, with a harmonic mean of 8.61."]}, "run_times": {"this_property": ["r²SCAN single point with band energies, 2 runs (8 atoms, 400 k-points): 15 s (bands at 87 k-points) and 20 s (bands at 180 k-points) on 4 vCPUs (AMD EPYC).", "r²SCAN single point with band energies, 5 runs (8 atoms, 400 k-points): from 11 s (bands at 320 k-points) to 20 s (bands at 1,183 k-points) on 16 vCPUs (AMD EPYC), summing to 70 s.", "BoltzTraP2, band interpolation and Boltzmann transport, 4 runs (8 atoms, 5 bands): from 8 s (87 irreducible k-points) to 19 s (1,183 irreducible k-points) on 4 vCPUs (AMD EPYC), summing to 45 s.", "Together these used 24 vCPU-minutes."]}}